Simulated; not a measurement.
{"formula": "CdTh(AsO4)2", "space_group": "I-4m2", "property": "band gap", "method": {"name": "HSE06, without phonons or spin–orbit coupling, but for the values that name the coupling", "program": "dft", "known_error": "In our tests on crystals other than halides to which it gave 4 to 6 eV, HSE06 missed 14 measured band gaps by 0.4 eV on average, nearly always too narrow, and 28 edges of absorption by as much, either way."}, "notes": ["The change that spin–orbit coupling makes to the gap is from HSE06 made self-consistent with it.", "Coordinates of k are in the reciprocal axes of the conventional cell."], "caution": "The crystal's structure or ground state is in some doubt; see the notes after the results.", "values": {"band_gap_eV": 5.09, "gap_type": "indirect", "valence_top_at": "zone-boundary point k = (0.5, 0, 0.5)", "conduction_bottom_at": "Γ", "least_direct_gap_eV": 5.13, "least_direct_gap_at": "Γ", "band_gap_with_spin_orbit_eV": 5.07, "least_direct_gap_with_spin_orbit_eV": 5.14}, "structure": {"cell": {"a": 7.178, "c": 6.433}, "sites": [["Cd", "2a", 0, 0, 0], ["Th", "2c", 0, 0.5, 0.25], ["As", "2b", 0, 0, 0.5], ["As", "2d", 0, 0.5, 0.75], ["O", "8i", 0.1815, 0, 0.666], ["O", "8i", 0.3204, 0, 0.0788]], "relaxed_in": "r²SCAN", "starting_structure": "a calculated one from the Alexandria database"}, "ground_state": {"method": "r²SCAN", "program": "dft", "energy_above_hull_meV_per_atom": 6, "band_gap_eV": 3.94, "band_gap_with_spin_orbit_eV": 3.92, "magnetic_order": "none"}, "notes_on_the_results": {"notes": ["The remaining notes are on the crystal's structure and ground state.", "The crystal lies 6 meV per atom above another structure of this formula, one from our own calculations in space group I-4."]}, "run_times": {"this_property": ["HSE06 single point with band energies, 2 runs (12 atoms, 3×3×3 k-mesh): 7 s (bands at 1 k-point) and 16 s (bands at 5 k-points) on 16 vCPUs (AMD EPYC).", "HSE06+SOC single point with band energies (12 atoms, 3×3×3 k-mesh, bands at 1 k-point): 1.9 min on 16 vCPUs (Intel Xeon).", "Together these used 36 vCPU-minutes."]}}